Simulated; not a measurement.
{"formula": "Pd5Pt2Zn", "space_group": "Pbam", "property": "electric field gradients and quadrupole couplings", "method": {"name": "r²SCAN", "program": "our DFT code", "known_error": "These runs use's own PAW data, which differ from the ground state's."}, "notes": ["The gradients are for atoms at rest. Vzz is the tensor's principal value of largest size. A coupling is the size of eQVzz/h, for the isotope's tabulated quadrupole moment Q (Stone, IAEA, INDC(NDS)-0833, 2021). A site's number counts its element's sites in the structure's order.", "Spin–orbit coupling is left out, which can move the gradients at and beside Pt. In our tests it moved some heavy elements' by next to nothing, and Bi's in Bi₂Se₃ by over half.", "We haven't compared a gradient at Pt with measurement, so the known error doesn't cover it."], "caution": "Some of these results are doubtful; see the notes after them.", "structure": {"cell": {"a": 5.481, "b": 10.956, "c": 3.941}, "sites": [["Pd", "2a", 0, 0, 0], ["Pd", "4g", 0.0183, 0.2546, 0], ["Pd", "4h", 0.2332, 0.6211, 0.5], ["Pt", "4h", 0.2359, 0.8738, 0.5], ["Zn", "2c", 0, 0.5, 0]], "relaxed_in": "r²SCAN", "starting_structure": "a calculated one from the Alexandria database"}, "values": {"sites": {"Pd1": {"Vzz_1e21_V_per_m2": 3.29, "asymmetry": 0.58, "isotope": "105Pd", "quadrupole_coupling_size_MHz": 52.5, "highest_NQR_line_MHz": 14.9}, "Pd2": {"Vzz_1e21_V_per_m2": -2.19, "asymmetry": 0.12, "isotope": "105Pd", "quadrupole_coupling_size_MHz": 35.0, "highest_NQR_line_MHz": 10.5}, "Pd3": {"Vzz_1e21_V_per_m2": -2.63, "asymmetry": 0.96, "isotope": "105Pd", "quadrupole_coupling_size_MHz": 42.0, "highest_NQR_line_MHz": 11.2}, "Pt": {"Vzz_1e21_V_per_m2": 1.26, "asymmetry": 0.47, "Vzz_axis": "at 47° to its shortest bond (to Pd)"}, "Zn": {"Vzz_1e21_V_per_m2": 0.68, "asymmetry": 0.3, "isotope": "67Zn", "quadrupole_coupling_size_MHz": 2.01, "highest_NQR_line_MHz": 0.592}}}, "ground_state": {"method": "r²SCAN", "program": "our DFT code", "energy_above_hull_meV_per_atom": 6, "magnetic_order": "none"}, "notes_on_the_results": {"notes": ["At Pt, a coarser mesh of k-points changes the gradient by 8%.", "By Löwdin's projections in our DFT code, Pt's d orbitals hold 9.06 electrons, and dxy + dx²−y² − (dxz + dyz)/2 − dz² is +0.07, with z along the axis of Vzz. These counts move charge from anions to cations, so they compare only between sites with like neighbours, and to about 0.03 electron. A positive imbalance makes Vzz more positive, but uneven p orbitals, which aren't counted, often outweigh it.", "The gradient at Pd1, Pd2, Pd3 and Pt is what is left of large parts that cancel. In our repeats of gradients over 0.3 × 10²¹ V/m² that passed our other checks, our DFT code's and VASP's sizes differed by over a quarter at 3 of 36 sites of Pd.", "At Pd1, Pd2, Pd3 and Zn, a coarser mesh of k-points may change the gradient by up to a quarter, or by 0.04 × 10²¹ V/m² where it is small.", "Where the asymmetry is near 1, Vzz's sign and axis say little."]}, "run_times": {"this_property": ["Our DFT code, r²SCAN single point with electric field gradients (16 atoms, 800 k-points): 3.3 min on 4 vCPUs (Intel Xeon).", "Our DFT code, r²SCAN single point with electric field gradients on a coarser k-mesh as a check (16 atoms, 378 k-points): 39 s on 4 vCPUs (Intel Xeon).", "Our DFT code, r²SCAN single point (16 atoms, 378 k-points): 49 s on 16 vCPUs (Intel Xeon).", "Together these used 29 vCPU-minutes."]}}